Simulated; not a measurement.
{"formula": "MnFeAl2", "space_group": "P4/mmm", "property": "electric field gradients and quadrupole couplings", "method": {"name": "r²SCAN", "program": "dft", "known_error": "In our tests on 74 crystals, none a known magnet or with a U, 83 quadrupole couplings lay typically 10% from the measured ones, but small ones can be far off, and in four salts with nearly degenerate d orbitals Fe's Mössbauer splittings were mostly 1.6 to 3 times too large."}, "notes": ["The gradients are for atoms at rest. Vzz is the tensor's principal value of largest size. A coupling is the size of eQVzz/h, for the isotope's tabulated quadrupole moment Q (Stone, IAEA, INDC(NDS)-0833, 2021).", "The gradients are those of the magnetic state, whose order, uneven filling of the orbitals or slight distortion can give a site a gradient or an asymmetry that the structure's symmetry forbids. Where it makes a site's atoms differ, the largest is given. An NQR line leaves out the hyperfine field of that order, which would split it.", "The remaining notes are on the crystal's structure and ground state.", "r²SCAN can give a metal moments that are too large, or that the real one lacks, and can choose the wrong order."], "caution": "Some of these results are doubtful; see the notes after them.", "values": {"sites": {"Mn": {"Vzz_1e21_V_per_m2": 5.35, "asymmetry": 0.0, "isotope": "55Mn", "quadrupole_coupling_size_MHz": 42.7, "highest_NQR_line_MHz": 12.8}, "Fe": {"Vzz_1e21_V_per_m2": 2.38, "asymmetry": 0.0}, "Al": {"Vzz_1e21_V_per_m2": -0.88, "asymmetry": 0.14, "Vzz_axis": "along c", "isotope": "27Al", "quadrupole_coupling_size_MHz": 3.11, "highest_NQR_line_MHz": 0.929}}}, "structure": {"cell": {"a": 3.812, "c": 3.677}, "sites": [["Mn", "1a", 0, 0, 0], ["Fe", "1c", 0.5, 0.5, 0], ["Al", "2e", 0, 0.5, 0.5]], "relaxed_in": "r²SCAN", "starting_structure": "a calculated one from the Alexandria database"}, "ground_state": {"method": "r²SCAN", "program": "dft", "energy_above_hull_meV_per_atom": 0, "magnetic_order": "antiferromagnetic"}, "notes_on_the_results": {"notes": ["By Löwdin's projections, Al's p orbital along the axis of Vzz holds 0.96 electrons, and the two across it 0.81 each on average. These counts move charge from anions to cations, so they compare only between sites with like neighbours, and to about 0.03 electron. In our tests an imbalance of under 0.2 electron followed the gradient poorly.", "At Mn and Fe, a coarser mesh of k-points may change the gradient by up to a quarter, or by 0.04 × 10²¹ V/m² where it is small."]}, "run_times": {"this_property": ["r²SCAN single point with electric field gradients, 2 runs (8 atoms, spin-polarised): 13 s (1,728 k-points) and 22 s (3,600 k-points) on 16 vCPUs (AMD EPYC).", "r²SCAN single point (8 atoms, 810 k-points, spin-polarised): 24 s on 4 vCPUs (AMD EPYC).", "Together these used 11 vCPU-minutes."]}}